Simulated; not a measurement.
{"formula": "Ce2BiCuS5", "space_group": "Pnma", "property": "magnetic ground state among collinear orders", "method": {"name": "r²SCAN", "program": "dft", "known_error": "On compounds of Ce, Yb and the actinides in our tests, it told rightly whether a magnet has a net moment or is an antiferromagnet in 29 of 41, and gave moments to 30 of 43 that have no magnetic order. Its competing phases and elements may have used any of our builds. Put on one zero, their energies agreed within 0.13 meV per atom in nine of ten, but about one magnetic run in fifty ended in another state."}, "notes": ["The moments are spins alone, and a site's is that within a sphere whose radius is about 0.4 of its atom's shortest bond.", "A label such as Ce1 counts that element's sites, in the structure's order.", "The values with spin–orbit coupling rest on a further run, with no atom moved and the spins started along c. All the others leave it out. A small change in Ce's spin doesn't show that the coupling matters little.", "r²SCAN leaves the 4f electron of trivalent Ce at the Fermi level, which can make an insulator a metal. A partly filled 4f shell has several states in r²SCAN, and a calculation can end in one that is up to 0.1 eV per atom above the lowest.", "Beside the open 4f shell of trivalent Ce, Eu or Yb, the gap in r²SCAN usually opens at the 4f levels, and was 4 to 8 times too narrow in our tests on five oxides.", "The moment on Ce is the spin alone, without the orbital moment, which opposes the spin and is usually larger."], "caution": "Some of these results are doubtful; see the notes after them.", "values": {"magnetic_order": "ferromagnetic", "kind_of_order_is_decided_in_this_method": false, "net_moment_μB_per_formula_unit": 2.0, "magnetisation_T": 0.12, "site_moments_μB": {"Ce1": 0.99, "Ce2": 0.99}, "with_spin_orbit": {"sizes_of_spin_moments_μB": {"Ce": 0.98}, "net_spin_moment_μB_per_formula_unit": 1.98}, "without_it_on_the_same_k_points": {"sizes_of_spin_moments_μB": {"Ce": 0.99}, "net_spin_moment_μB_per_formula_unit": 2.0}, "list_of_orders_from_another_structure_or_filling": [{"order": "spins opposed in all of the Ce1–Ce1 pairs at 3.95 Å, none of the Ce1–Ce2 pairs at 4.23 Å, all at 5.78 Å, all at 5.89 Å and none of the Ce1–Ce1 pairs at 6.59 Å", "energy_meV_per_magnetic_atom": -102}, {"order": "spins opposed in all of the Ce1–Ce1 pairs at 3.95 Å, none of the Ce1–Ce2 pairs at 4.23 Å, all at 5.78 Å, none at 5.89 Å and all of the Ce1–Ce1 pairs at 6.59 Å", "energy_meV_per_magnetic_atom": -102}, {"order": "spins opposed in all of the Ce1–Ce1 pairs at 3.95 Å, all of the Ce1–Ce2 pairs at 4.23 Å, none at 5.78 Å, all at 5.89 Å and all of the Ce1–Ce1 pairs at 6.59 Å", "energy_meV_per_magnetic_atom": -102}, {"order": "parallel spins", "energy_meV_per_magnetic_atom": 0}]}, "structure": {"cell": {"a": 12.071, "b": 3.951, "c": 16.95}, "sites": [["Ce", "4c", 0.0415, 0.25, 0.1735], ["Ce", "4c", 0.3761, 0.25, 0.0978], ["Bi", "4c", 0.2993, 0.25, 0.8633], ["Cu", "4c", 0.4133, 0.25, 0.4965], ["S", "4c", 0.0094, 0.25, 0.7019], ["S", "4c", 0.0827, 0.25, 0.9227], ["S", "4c", 0.1043, 0.25, 0.4695], ["S", "4c", 0.2596, 0.25, 0.2633], ["S", "4c", 0.3066, 0.25, 0.6071]], "relaxed_in": "r²SCAN", "starting_structure": "a calculated one from the Materials Project"}, "ground_state": {"method": "r²SCAN", "program": "dft", "energy_above_hull_meV_per_atom": 0}, "notes_on_the_results": {"notes": ["By their coarse meshes of k-points, the list's energies can be several meV off.", "The magnetic order is undecided, since the lowest states are too close to rank with confidence. One of them has a net moment of 0.5 μB per formula unit, and the values are for another. The pairs that S bridges at over 140° are Ce–S–Ce at 5.79 to 6.57 Å (160 to 167°).", "This is the lowest state found from 45 collinear starts. The list's distances and energies, per Ce, are from rougher runs with fewer k-points, on the structure to which parallel spins first relaxed. With the full k-points, the best other state (spins opposed in none of the Ce1–Ce1 pairs at 3.95 Å, 3/4 of Ce1–Ce2 at 4.23 Å, 3/4 at 5.78 Å, 1/4 at 5.89 Å and all of Ce1–Ce1 at 6.59 Å) lies 0.5 meV per Ce higher. Relaxing the crystal in its magnetic order failed or led to another order, so its structure is not its own minimum. The list leaves out further states, from −102 up. In the list, the state at 0 is a metal.", "Parallel spins gain 108 meV per Ce by a distortion that changes the crystal's symmetry, to which an opposed order led, and the comparison allows for that. Much of that gain may come from another filling of the f orbitals, and not from the atoms' moves.", "A distortion to a lower symmetry shifts atoms by up to 0.03 Å, which is averaged out in the structure that is given. Before that averaging, Ce1 has 8 S (7 at 2.90 to 3.04 and 1 at 3.57 Å); Ce2 has 8 S at 2.93 to 3.14 Å.", "The list is from before parallel spins gained 108 meV per Ce, so its differences hold much of that gain, and aren't couplings of the spins.", "The ground state's band edges weren't searched for again with spin–orbit coupling, so its gap with that may be too wide."]}}